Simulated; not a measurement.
{"material": "amorphous SiO₂/largely crystalline HfO₂ with an oxide layer of 75% Y and 25% Nb", "family": "dipole layers between amorphous silica and largely crystalline hafnia", "design": {"dopant": "Nb", "codopant": "Y", "share": 75}, "added_cations_1e14_per_cm2": {"Nb": 1.81, "Y": 5.44}, "method": "Learned potentials made this structure. NEP89 quenched the two films, and PET-MAD relaxed them, and then, with every mass set to 25 u, melted the middle of the stack at 5000 K, held it at 3200 K for 4.5 ps, cooled it to 1400 K in 9 ps and then to 100 K, and relaxed it. r²SCAN at 500 eV (PAW, Γ point, dipole correction) then relaxed it for up to 12 steps, towards 0.12 eV/Å. Atoms tagged 0 stayed where the potentials put them, and those tagged 2 moved as one body. The undoped stacks' and crystalline oxides' values were calculated beforehand in the DFT code, with the same PAW files. A threshold shift is the vacuum step of a blank, which is the same stack with a layer of HfO₂, less this stack's.", "check_against_measurements": "This method missed its check: for six elements, differences between mean shifts were 0.32 V off, where 0.25 was allowed and predicting no change gives 0.44. That supports a large change's direction, and not its size. The other quantities are unchecked. No measured shift was compared for Nb. Measured with Y alone, in other stacks: −0.14 V for 0.1 nm of its oxide, and −0.22 V for 0.7 nm (Zheng et al., IEEE Transactions on Electron Devices, 2022).", "limits": "There is no silicon channel, gate metal or fixed charge, and the layer was put at the interface by hand. The potentials have no explicit long-range electrostatics. PET-MAD's energies favour large dipoles more than r²SCAN's do, so it probably exaggerates differences between layers. The slab's free faces can set its gap. The melt's height is fixed by an assumed volume for each oxide, which the added thickness mostly repeats.", "note": "This is one small glass. Its step scatters from glass to glass by 0.6 to 1.2 V, depending on the layer, so only the mean of many is a prediction. A state's shares are as the DFT code divides it among the atoms, and another division would give other shares.", "zero_of_the_shifts": "The blank only adds HfO₂ to HfO₂, which should shift nothing, yet its vacuum step lies 0.26 ± 0.05 V from that of the stack with no layer, for an unknown cause. So the zero of these shifts is unsure by about that much, and those from the blank were mostly more negative than the measured ones.", "threshold_shift_of_all_cells_V": {"mean": -0.374, "standard_error": 0.071, "cells": 128, "mean_from_the_stack_with_no_layer": -0.109}, "r2SCAN": {"vacuum_step_hafnia_less_silica_eV": -0.76, "slab_gap_eV": 3.279, "highest_filled_state_shares": {"Si": 0.0, "O": 0.96, "Hf": 0.04, "Y": 0.0, "Nb": 0.0}, "lowest_empty_state_shares": {"Si": 0.01, "O": 0.32, "Hf": 0.04, "Y": 0.01, "Nb": 0.61}, "threshold_shift_V": -1.023, "largest_force_left_eV_per_angstrom": 0.116, "dopants": {"Nb": {"effective_coordination_number": 4.6, "oxygen_bond_angstrom": 1.916, "share_of_its_oxygens_on_Si": 0.44, "share_of_its_oxygens_on_Hf": 0.33}, "Y": {"effective_coordination_number": 5.35, "oxygen_bond_angstrom": 2.271, "share_of_its_oxygens_on_Si": 0.37, "share_of_its_oxygens_on_Hf": 0.67}}, "Si_O_Si_bridges": 40, "oxygens_on_one_Si": 16, "O_O_bonds": 0}, "structure_from_the_learned_potentials": {"cell_angstrom": [10.5, 10.5, 30.0], "elements": "Si Si Si O O Si O Si O O O O O Si O Si O Si O O O Si O O Si O O O O O Si Si Si O Si Si O Si O O O O Si O Si O O O O O Si Si O O O Si Si O O O Si O O Si O O O O O O O O O O Hf O Hf Hf Hf O O Hf O O O O O O Hf Hf O Hf Hf O O Hf Hf O O Hf Hf Hf O O O Hf O Hf O Hf Hf O O O O O Hf O O Hf O O O O O O O O O O Hf O O O O O Hf O O Hf O O O Hf Y O O Y O Y O Y O O O O Nb Y Y O Nb O O O O O", "tags": "0111111110000101010111011111001000110011111001111100000000010000100101112111222211211221122121221212212121112212111211221111212112112221212222211111111111111111111111", "positions_angstrom": [[6.223, 4.49, 6.76], [6.558, 4.302, 9.856], [8.628, 2.303, 10.578], [4.016, 0.26, 13.183], [8.522, 9.556, 13.017], [1.486, 5.71, 10.832], [0.977, 5.052, 9.447], [9.678, 0.05, 12.464], [3.27, 6.781, 14.821], [4.187, 0.811, 6.109], [7.568, 8.087, 6.211], [6.368, 3.982, 8.287], [7.666, 4.291, 6.012], [4.26, 5.607, 14.257], [9.73, 7.758, 7.692], [3.153, 0.463, 11.737], [4.166, 2.169, 8.303], [7.942, 2.592, 15.124], [9.373, 4.705, 7.946], [9.231, 1.476, 11.825], [2.552, 9.534, 11.227], [3.232, 0.127, 14.698], [4.89, 8.663, 6.564], [0.457, 6.912, 13.745], [7.67, 8.11, 12.725], [7.381, 5.703, 9.966], [7.73, 7.986, 11.078], [7.06, 0.218, 10.953], [3.679, 10.112, 8.402], [10.27, 10.38, 7.419], [7.51, 0.187, 9.432], [9.988, 9.17, 8.433], [6.169, 7.696, 7.02], [6.127, 0.39, 8.584], [6.765, 7.215, 10.067], [4.582, 5.851, 11.27], [9.416, 6.224, 5.662], [9.2, 7.764, 6.157], [9.744, 3.455, 10.347], [3.059, 5.896, 10.86], [2.261, 9.374, 14.444], [0.032, 9.707, 11.412], [1.184, 8.844, 10.672], [8.571, 9.499, 9.11], [10.389, 3.931, 8.958], [5.277, 7.161, 10.688], [8.458, 1.509, 9.194], [7.278, 3.182, 10.809], [0.946, 7.26, 10.978], [0.413, 3.845, 14.433], [9.216, 4.729, 6.316], [3.746, 9.859, 6.782], [6.428, 7.874, 8.643], [5.076, 3.48, 6.154], [2.205, 9.547, 6.242], [0.645, 10.102, 6.086], [0.906, 2.618, 6.417], [0.977, 9.071, 9.053], [0.717, 1.18, 5.614], [5.135, 4.494, 10.586], [3.995, 2.358, 6.683], [5.842, 6.102, 6.721], [2.51, 2.918, 6.291], [4.596, 0.791, 9.065], [4.334, 0.862, 10.671], [0.59, 2.769, 8.037], [10.373, 3.712, 5.74], [2.153, 1.68, 12.022], [10.183, 8.895, 5.391], [8.3, 6.78, 13.307], [10.468, 0.511, 13.818], [4.914, 5.889, 12.838], [9.646, 4.596, 22.787], [2.513, 8.381, 17.335], [6.158, 9.873, 20.443], [4.392, 6.029, 20.953], [0.897, 0.461, 23.08], [6.146, 8.37, 24.177], [2.642, 3.123, 24.179], [6.146, 9.844, 22.788], [4.515, 0.528, 20.991], [8.299, 4.391, 19.279], [6.146, 1.871, 22.594], [0.815, 0.675, 20.889], [4.474, 8.531, 19.967], [4.394, 1.826, 24.552], [0.896, 1.832, 24.552], [9.971, 5.482, 18.778], [7.742, 0.958, 17.706], [9.646, 3.125, 24.179], [2.647, 9.846, 22.793], [0.795, 9.318, 18.16], [6.143, 3.122, 24.179], [8.267, 4.095, 14.644], [0.896, 7.08, 24.553], [9.649, 8.374, 24.181], [6.095, 4.307, 16.891], [2.646, 1.874, 22.594], [7.212, 8.224, 20.101], [4.396, 0.46, 23.079], [4.394, 5.708, 23.072], [9.466, 1.458, 20.379], [6.149, 7.12, 22.59], [4.173, 3.808, 17.202], [7.892, 1.827, 24.55], [2.696, 7.221, 20.516], [3.004, 0.282, 18.625], [4.263, 9.243, 17.787], [7.897, 7.077, 24.546], [0.895, 5.713, 23.076], [5.884, 6.712, 19.833], [0.892, 4.274, 24.606], [7.844, 0.376, 20.979], [9.504, 0.433, 18.652], [10.018, 3.354, 20.147], [4.394, 4.268, 24.6], [2.706, 1.164, 20.442], [9.788, 8.234, 18.366], [9.652, 1.876, 22.595], [2.647, 8.372, 24.179], [6.76, 2.429, 16.364], [2.577, 1.64, 14.874], [1.345, 8.589, 19.989], [8.12, 4.564, 17.278], [7.894, 4.269, 24.601], [7.85, 2.392, 19.154], [9.648, 9.846, 22.792], [7.862, 5.763, 20.717], [8.335, 10.228, 16.208], [6.145, 4.593, 22.787], [1.146, 4.452, 19.448], [0.909, 0.607, 16.868], [4.397, 7.075, 24.546], [2.645, 7.123, 22.592], [9.657, 7.126, 22.593], [4.189, 10.379, 16.005], [7.895, 5.708, 23.074], [0.993, 5.944, 20.97], [2.643, 4.596, 22.79], [7.896, 0.458, 23.079], [4.398, 9.516, 24.604], [7.895, 9.518, 24.605], [0.898, 9.522, 24.609], [1.923, 3.152, 13.442], [9.587, 5.155, 13.102], [1.152, 6.267, 16.297], [3.403, 4.236, 14.082], [3.312, 6.0, 17.046], [2.536, 5.908, 19.008], [9.596, 7.298, 20.228], [7.449, 1.611, 13.99], [2.698, 2.165, 17.217], [5.029, 7.318, 17.864], [1.086, 4.706, 12.055], [0.122, 8.869, 15.923], [6.125, 10.42, 18.455], [10.052, 0.196, 15.644], [10.123, 4.609, 16.399], [6.318, 0.18, 12.906], [2.507, 2.87, 19.596], [1.413, 7.652, 15.034], [1.212, 3.724, 17.516], [9.23, 2.1, 16.078], [5.348, 5.479, 15.46], [6.247, 8.599, 13.256], [6.225, 4.981, 18.812]]}, "structure_after_r2SCAN": {"cell_angstrom": [10.5, 10.5, 30.0], "elements": "Si Si Si O O Si O Si O O O O O Si O Si O Si O O O Si O O Si O O O O O Si Si Si O Si Si O Si O O O O Si O Si O O O O O Si Si O O O Si Si O O O Si O O Si O O O O O O O O O O Hf O Hf Hf Hf O O Hf O O O O O O Hf Hf O Hf Hf O O Hf Hf O O Hf Hf Hf O O O Hf O Hf O Hf Hf O O O O O Hf O O Hf O O O O O O O O O O Hf O O O O O Hf O O Hf O O O Hf Y O O Y O Y O Y O O O O Nb Y Y O Nb O O O O O", "tags": "0111111110000101010111011111001000110011111001111100000000010000100101112111222211211221122121221212212121112212111211221111212112112221212222211111111111111111111111", "positions_angstrom": [[6.223, 4.49, 6.76], [6.506, 4.296, 9.865], [8.586, 2.302, 10.545], [3.803, 0.299, 13.217], [8.408, 9.556, 13.037], [1.379, 5.699, 10.881], [0.962, 5.045, 9.46], [9.559, 0.041, 12.45], [2.95, 6.732, 14.806], [4.187, 0.811, 6.109], [7.568, 8.087, 6.211], [6.368, 3.982, 8.287], [7.666, 4.291, 6.012], [3.983, 5.6, 14.245], [9.73, 7.758, 7.692], [3.03, 0.513, 11.727], [4.166, 2.169, 8.303], [7.646, 2.592, 15.102], [9.373, 4.705, 7.946], [9.187, 1.478, 11.789], [2.469, 9.571, 11.232], [2.938, 0.121, 14.692], [4.89, 8.663, 6.564], [0.193, 6.969, 13.664], [7.493, 8.156, 12.746], [7.316, 5.7, 10.003], [7.6, 7.994, 11.102], [7.054, 0.226, 10.935], [3.679, 10.112, 8.402], [10.27, 10.38, 7.419], [7.509, 0.183, 9.42], [9.988, 9.17, 8.433], [6.169, 7.696, 7.02], [6.127, 0.39, 8.584], [6.668, 7.202, 10.082], [4.494, 5.8, 11.318], [9.416, 6.224, 5.662], [9.2, 7.764, 6.157], [9.692, 3.453, 10.311], [2.954, 5.77, 11.004], [1.985, 9.359, 14.41], [-0.065, 9.682, 11.419], [1.119, 8.855, 10.683], [8.571, 9.499, 9.11], [10.389, 3.931, 8.958], [5.16, 7.095, 10.653], [8.435, 1.511, 9.158], [7.23, 3.164, 10.789], [0.913, 7.269, 10.967], [0.137, 3.848, 14.427], [9.216, 4.729, 6.316], [3.746, 9.859, 6.782], [6.428, 7.874, 8.643], [5.076, 3.48, 6.154], [2.205, 9.547, 6.242], [0.645, 10.102, 6.086], [0.906, 2.618, 6.417], [0.977, 9.071, 9.053], [0.717, 1.18, 5.614], [5.087, 4.466, 10.613], [3.995, 2.358, 6.683], [5.842, 6.102, 6.721], [2.51, 2.918, 6.291], [4.596, 0.791, 9.065], [4.288, 0.856, 10.691], [0.59, 2.769, 8.037], [10.373, 3.712, 5.74], [2.023, 1.732, 11.955], [10.183, 8.895, 5.391], [8.031, 6.809, 13.378], [10.295, 0.546, 13.818], [4.791, 5.884, 12.896], [9.134, 4.496, 22.777], [2.05, 8.32, 17.265], [5.668, 9.782, 20.447], [3.89, 5.924, 20.938], [0.385, 0.361, 23.07], [5.634, 8.269, 24.167], [2.13, 3.022, 24.169], [5.634, 9.743, 22.778], [4.004, 0.414, 20.983], [7.839, 4.298, 19.264], [5.633, 1.77, 22.584], [0.304, 0.576, 20.884], [3.983, 8.429, 19.974], [3.882, 1.726, 24.542], [0.384, 1.731, 24.542], [9.514, 5.392, 18.77], [7.279, 0.837, 17.688], [9.133, 3.024, 24.169], [2.135, 9.746, 22.783], [0.296, 9.237, 18.12], [5.63, 3.021, 24.169], [7.98, 4.105, 14.644], [0.384, 6.979, 24.543], [9.137, 8.274, 24.171], [5.675, 4.192, 16.898], [2.134, 1.773, 22.584], [6.723, 8.134, 20.105], [3.883, 0.359, 23.069], [3.881, 5.607, 23.062], [8.97, 1.369, 20.375], [5.637, 7.019, 22.58], [3.761, 3.68, 17.189], [7.379, 1.726, 24.54], [2.212, 7.133, 20.51], [2.517, 0.173, 18.631], [3.78, 9.148, 17.794], [7.384, 6.976, 24.536], [0.383, 5.612, 23.066], [5.403, 6.613, 19.847], [0.38, 4.173, 24.596], [7.341, 0.295, 20.967], [9.03, 0.313, 18.656], [9.547, 3.257, 20.123], [3.882, 4.167, 24.59], [2.197, 1.051, 20.446], [9.31, 8.127, 18.321], [9.14, 1.775, 22.585], [2.134, 8.271, 24.169], [6.416, 2.353, 16.279], [2.262, 1.627, 14.864], [0.871, 8.504, 19.946], [7.696, 4.45, 17.272], [7.382, 4.168, 24.591], [7.373, 2.296, 19.115], [9.136, 9.746, 22.782], [7.383, 5.664, 20.716], [7.929, 10.238, 16.135], [5.633, 4.493, 22.777], [0.687, 4.366, 19.45], [0.463, 0.57, 16.878], [3.885, 6.974, 24.536], [2.132, 7.023, 22.582], [9.144, 7.025, 22.583], [3.811, 10.355, 16.048], [7.382, 5.608, 23.064], [0.505, 5.85, 20.96], [2.13, 4.495, 22.78], [7.383, 0.357, 23.069], [3.886, 9.416, 24.594], [7.382, 9.418, 24.595], [0.386, 9.421, 24.599], [1.642, 3.145, 13.435], [9.331, 5.192, 13.125], [0.751, 6.228, 16.219], [3.147, 4.223, 13.987], [2.86, 5.867, 17.037], [2.047, 5.843, 18.989], [9.119, 7.203, 20.208], [7.26, 1.626, 13.914], [2.254, 2.072, 17.24], [4.529, 7.218, 17.881], [0.836, 4.733, 12.072], [-0.264, 8.86, 15.854], [5.672, 10.322, 18.452], [9.661, 0.197, 15.586], [9.716, 4.568, 16.401], [6.098, 0.258, 12.801], [2.01, 2.76, 19.603], [1.09, 7.662, 15.023], [0.844, 3.717, 17.5], [8.932, 2.106, 16.046], [4.994, 5.405, 15.501], [6.06, 8.7, 13.185], [5.786, 4.903, 18.798]]}, "run_times": ["melt and quench of 2 cells with the learned potential PET-MAD, 64 runs (166 atoms): 2,129 to 5,341 s each on 4 vCPUs (AMD EPYC, Intel Xeon).", "r²SCAN relaxation, 128 runs (166 atoms): 112 to 781 s each on 16 vCPUs (AMD EPYC, Intel Xeon).", "HSE06 single point, 4 runs (166 atoms): 390 to 720 s each on 16 vCPUs (AMD EPYC, Intel Xeon)."]}